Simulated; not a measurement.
{"material": "amorphous La₅₇Zr₄₃ oxide", "nominal_atomic_percent": {"La": 20.99, "O": 63.17, "Zr": 15.84}, "how_its_cells_were_made": "The learned potential PET-MAD-S 1.6 cooled 6 melts of about 101 atoms (starting temperature 4000 to 4300 K) at 87 to 94 K/ps, with its pressure corrected to DFT's, to 45% of their starting temperature, and then to 300 K in a few ps. VASP, in r²SCAN+rVV10 without spin, then relaxed each glass's atoms and volume at 0 K. Springs kept the hot anions from pairing. So fast a quench leaves more disorder than a real glass has, and the composition may really crystallise or unmix.", "cells": 6, "density": {"method": "The volume that VASP's r²SCAN+rVV10 gave after the learned potential's quench.", "known_error": "It was 4% from the measured density (root mean square) in 45 oxide glasses and dense films.", "g_per_cm3": 5.86}, "thermal_conductivity": {"method": "Calculated by the harmonic theory of Allen and Feldman, in r²SCAN+rVV10 without spin, by our plane-wave PAW DFT code. That relaxed each cell's atoms again at its volume, to 0.003 eV/Å, and found its force constants by perturbation theory, at 500 eV and Γ. They were interpolated to 4×4×4 wavevectors, with the long-ranged forces of the Born charges. A mode's diffusivity sums its couplings to the others by the heat flux, and we gave that sum's delta function a Gaussian's standard deviation of 0.89 to 0.95 meV, which is four spacings of the lower half of the modes. The modes have Bose–Einstein statistics, and the structure is frozen at every temperature. Anharmonicity, the long free paths of sound waves, any electrons' heat and a film's interfaces are left out.", "known_error": "It usually reads low, and it failed its check on films. For about 55 bulk oxide glasses at room temperature, it gave a median 0.8 of the measured value, and 0.65 to 1.1 for eight in ten. About a quarter of those were measured as diffusivities, which we multiplied by our own heat capacities. For 19 oxide and nitride films the median was 0.8 too, but that range was 0.5 to 1.6, and it predicted the changes between one laboratory's films no better than assuming none. In–Zn and In–Ga–Zn oxides read 0.45 to 0.75, and no oxide of Hf or Zr could be checked. Other temperatures are nearly unchecked, and the cold values can be much lower still, as Si₃N₄'s was at 100 K.", "numerical_tests": "In tests on three to fourteen oxide cells each, other k-points, a higher cutoff or HSE06 moved the value at 300 K by under 2%. Twice the atoms moved Al₂O₃'s by 2%, and SiO₂'s by −1 ± 8%. VASP's force constants, with our own sum, agreed within 3% in two cells.", "cautions": ["Some of these results are doubtful; see the notes after them."], "at_300_k_w_per_m_k": 0.778, "its_standard_error_over_the_cells": 0.01, "by_cell_at_300_k_w_per_m_k": {"1": 0.791, "2": 0.809, "3": 0.72, "4": 0.81, "5": 0.762, "6": 0.78}, "thermal_diffusivity_at_300_k_mm2_per_s": 0.351, "by_temperature_w_per_m_k": {"100 K": 0.423, "150 K": 0.569, "200 K": 0.668, "250 K": 0.734, "300 K": 0.778, "400 K": 0.831, "500 K": 0.86, "600 K": 0.876}, "notes_on_the_results": {"cautions": ["In cells 2 and 4, some interpolated modes away from Γ are imaginary, and are left out."]}}, "minimum_thermal_conductivity": {"method": "Cahill and Pohl's formula, for comparison, with the speeds of sound from Voigt's averages of VASP's r²SCAN+rVV10 elastic constants. For those a learned potential proposed how the ions follow a strain.", "known_error": "For about 75 oxides and nitrides, the value at 300 K was a median 1.0 times the measured one, and 0.7 to 1.6 for eight in ten. Such cells' Young's moduli average about a fifth under the measured ones, so the speeds are probably a tenth low.", "longitudinal_and_transverse_speeds_km_per_s": [5.01, 2.53], "at_300_k_w_per_m_k": 0.83, "at_high_temperature_w_per_m_k": 0.91}, "thermodynamics": {"method": "Our harmonic sums over the same r²SCAN+rVV10 modes of our DFT code, at constant volume.", "known_error": "They weren't checked against measurements. They leave out anharmonicity, expansion, the glass transition and the configurational entropy.", "heat_capacity_j_per_g_k": {"100 K": 0.176, "150 K": 0.256, "200 K": 0.312, "250 K": 0.351, "300 K": 0.378, "400 K": 0.41, "500 K": 0.428, "600 K": 0.438}, "vibrational_entropy_at_300_k_j_per_k_and_mole_of_atoms": 23.3, "zero_point_energy_mev_per_atom": 56.8}, "vibrations": {"method": "Our sums over the same harmonic r²SCAN+rVV10 modes and Allen–Feldman diffusivities of our DFT code, with the cells pooled. A participation ratio is 1 where all atoms share a mode's energy equally.", "known_error": "They weren't checked against measurements. In four cells of various glasses, VASP's wavenumbers agreed within about 5 cm⁻¹ (root mean square). So small a cell describes the lowest band poorly, and overstates a localised mode's participation ratio.", "columns": ["per cent of the modes", "their mean diffusivity in mm²/s", "per cent of the conductivity at 300 K", "their mean participation ratio at Γ", "per cent of the infrared intensity at Γ, by the Born charges of every cell"], "by_wavenumber_per_cm": {"0 to 50": [2.5, 0.786, 6.8, 0.19, 0.2], "50 to 100": [9.8, 0.506, 17.1, 0.24, 1.4], "100 to 150": [11.4, 0.418, 16.2, 0.3, 3.5], "150 to 200": [10.2, 0.339, 11.4, 0.4, 7.9], "200 to 250": [9.9, 0.285, 9.0, 0.41, 11.0], "250 to 300": [9.8, 0.287, 8.5, 0.4, 15.5], "300 to 350": [8.7, 0.3, 7.5, 0.37, 19.6], "350 to 400": [8.1, 0.298, 6.5, 0.35, 12.1], "400 to 450": [7.2, 0.284, 5.1, 0.32, 9.4], "450 to 500": [6.3, 0.288, 4.2, 0.3, 6.9], "500 to 550": [4.8, 0.302, 3.1, 0.3, 5.6], "550 to 600": [3.6, 0.312, 2.2, 0.28, 3.2], "600 to 650": [2.7, 0.292, 1.4, 0.25, 1.6], "650 to 700": [2.7, 0.169, 0.7, 0.16, 1.1], "700 to 750": [1.8, 0.09, 0.2, 0.11, 0.7], "750 to 800": [0.3, 0.032, 0.0, 0.06, 0.2]}}, "dielectric_response": {"method": "Perturbation theory in r²SCAN+rVV10 by our DFT code, on a shifted 2×2×2 mesh, with the ions' part from the harmonic modes at Γ. One soft mode can dominate that part in a cell, so these are medians over every cell.", "known_error": "These weren't themselves checked against measurements. In 356 oxide cells both constants were a median 2% above those of a method in VASP, whose static constant erred by about 25% against measured oxides. That one was 1.6 to 1.8 times too high for five of nine films with much La or Zr, and only 0.4 to 0.6 of the four highest measured constants, those of Nb₂O₅, SrTa₂O₆, LaLuO₃ and a bismuth borate.", "electronic_dielectric_constant": 4.39, "static_dielectric_constant": 24.7, "mean_born_charges_e": {"La": 4.17, "O": -2.61, "Zr": 4.88}}, "run_times": ["r²SCAN+rVV10 relaxation, perturbation theory with a field and Allen–Feldman sums in our DFT code, 6 runs (98 to 103 atoms): 544 to 1,142 s each on 16 vCPUs (AMD EPYC)."]}